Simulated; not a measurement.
{"formula": "C14H12CoN4O5", "space_group": "C2/m", "property": "electric field gradients and quadrupole couplings", "method": {"name": "r²SCAN+rVV10", "program": "dft", "known_error": "In our tests on 74 crystals, none a known magnet or with a U, 83 quadrupole couplings lay typically 10% from the measured ones, but small ones can be far off, and in four salts with nearly degenerate d orbitals Fe's Mössbauer splittings were mostly 1.6 to 3 times too large."}, "notes": ["The gradients are for atoms at rest. Vzz is the tensor's principal value of largest size. A coupling is the size of eQVzz/h, for the isotope's tabulated quadrupole moment Q (Stone, IAEA, INDC(NDS)-0833, 2021). A site's number counts its element's sites in the structure's order.", "The gradients are those of the magnetic state, whose order, uneven filling of the orbitals or slight distortion can give a site a gradient or an asymmetry that the structure's symmetry forbids. Where it makes a site's atoms differ, the largest is given. An NQR line leaves out the hyperfine field of that order, which would split it.", "Our tests had no ²H, and no ¹⁴N in a molecule. Where water or a CH₃, NH₃ or NH₄ group turns, a measured coupling is an average, and can be far smaller.", "The remaining notes are on the crystal's structure and ground state.", "r²SCAN makes azides too stable beside N₂. So an azide can seem stable though the real one would release energy by giving off N₂.", "Without a U, the gap in r²SCAN+rVV10 of a compound with moments on an open d shell can be several times too narrow.", "r²SCAN+rVV10 can choose the wrong magnetic order, or give one to a crystal that really has none."], "caution": "Some of these results are doubtful; see the notes after them.", "values": {"sites": {"Co": {"Vzz_1e21_V_per_m2": 9.87, "asymmetry": 0.95, "Vzz_axis": "at 55° to its shortest bond (to O)", "isotope": "59Co", "quadrupole_coupling_size_MHz": 100, "highest_NQR_line_MHz": 19.4}, "C1": {"Vzz_1e21_V_per_m2": 2.5, "asymmetry": 0.56}, "C2": {"Vzz_1e21_V_per_m2": 3.81, "asymmetry": 0.16}, "C3": {"Vzz_1e21_V_per_m2": 2.84, "asymmetry": 0.38}, "C4": {"Vzz_1e21_V_per_m2": 3.49, "asymmetry": 0.37}, "C5": {"Vzz_1e21_V_per_m2": 4.24, "asymmetry": 0.5}, "C6": {"Vzz_1e21_V_per_m2": 3.31, "asymmetry": 0.29}, "C7": {"Vzz_1e21_V_per_m2": 2.84, "asymmetry": 0.23}, "C8": {"Vzz_1e21_V_per_m2": 3.55, "asymmetry": 0.09}, "C9": {"Vzz_1e21_V_per_m2": 2.73, "asymmetry": 0.14}, "C10": {"Vzz_1e21_V_per_m2": -3.5, "asymmetry": 0.62}, "O1": {"Vzz_1e21_V_per_m2": -14.5, "asymmetry": 0.83, "isotope": "17O", "quadrupole_coupling_size_MHz": 8.98, "highest_NQR_line_MHz": 2.44}, "O2": {"Vzz_1e21_V_per_m2": -12.9, "asymmetry": 0.65, "isotope": "17O", "quadrupole_coupling_size_MHz": 7.96, "highest_NQR_line_MHz": 2.23}, "O3": {"Vzz_1e21_V_per_m2": -12.2, "asymmetry": 0.64, "isotope": "17O", "quadrupole_coupling_size_MHz": 7.55, "highest_NQR_line_MHz": 2.12}, "N1": {"Vzz_1e21_V_per_m2": -2.33, "asymmetry": 0.19, "isotope": "14N", "quadrupole_coupling_size_MHz": 1.15, "highest_NQR_line_MHz": 0.917}, "N2": {"Vzz_1e21_V_per_m2": 6.77, "asymmetry": 0.05, "isotope": "14N", "quadrupole_coupling_size_MHz": 3.35, "highest_NQR_line_MHz": 2.55}, "N3": {"Vzz_1e21_V_per_m2": -0.93, "asymmetry": 0.18, "isotope": "14N", "quadrupole_coupling_size_MHz": 0.459, "highest_NQR_line_MHz": 0.365}, "N4": {"Vzz_1e21_V_per_m2": -1.76, "asymmetry": 0.07, "isotope": "14N", "quadrupole_coupling_size_MHz": 0.871, "highest_NQR_line_MHz": 0.667}, "H1": {"Vzz_1e21_V_per_m2": 2.95, "asymmetry": 0.08, "isotope": "2H", "quadrupole_coupling_size_MHz": 0.204, "highest_NQR_line_MHz": 0.157}, "H2": {"Vzz_1e21_V_per_m2": 2.95, "asymmetry": 0.07, "isotope": "2H", "quadrupole_coupling_size_MHz": 0.204, "highest_NQR_line_MHz": 0.157}, "H3": {"Vzz_1e21_V_per_m2": 2.85, "asymmetry": 0.06, "isotope": "2H", "quadrupole_coupling_size_MHz": 0.197, "highest_NQR_line_MHz": 0.15}, "H4": {"Vzz_1e21_V_per_m2": 3.91, "asymmetry": 0.12, "isotope": "2H", "quadrupole_coupling_size_MHz": 0.27, "highest_NQR_line_MHz": 0.211}, "H5": {"Vzz_1e21_V_per_m2": 2.82, "asymmetry": 0.09, "isotope": "2H", "quadrupole_coupling_size_MHz": 0.195, "highest_NQR_line_MHz": 0.151}, "H6": {"Vzz_1e21_V_per_m2": 2.49, "asymmetry": 0.08, "isotope": "2H", "quadrupole_coupling_size_MHz": 0.172, "highest_NQR_line_MHz": 0.132}}}, "structure": {"cell": {"a": 26.124, "b": 7.227, "c": 7.58, "beta": 97.69}, "sites": [["Co", "4e", 0.25, 0.25, 0], ["C", "4i", 0.0069, 0, 0.2586], ["C", "4i", 0.0625, 0, 0.3251], ["C", "4i", 0.0978, 0, 0.8913], ["C", "4i", 0.1533, 0, 0.9747], ["C", "4i", 0.2254, 0, 0.4657], ["C", "4i", 0.2383, 0, 0.6689], ["C", "8j", 0.0202, 0.1661, 0.778], ["C", "8j", 0.0717, 0.1664, 0.8514], ["C", "8j", 0.0907, 0.1649, 0.3542], ["C", "8j", 0.1433, 0.1617, 0.4002], ["O", "4i", 0.3668, 0, 0.8516], ["O", "8j", 0.1746, 0.1557, 1.0071], ["O", "8j", 0.2421, 0.1558, 0.7419], ["N", "4i", 0.1691, 0, 0.4201], ["N", "4i", 0.2818, 0, 0.0958], ["N", "4i", 0.3164, 0, 0.2173], ["N", "4i", 0.3493, 0, 0.3347], ["H", "8j", 0.001, 0.2978, 0.7517], ["H", "8j", 0.0732, 0.2998, 0.3353], ["H", "8j", 0.0918, 0.2962, 0.8795], ["H", "8j", 0.1495, 0.3939, 0.1005], ["H", "8j", 0.166, 0.2866, 0.4184], ["H", "8j", 0.2401, 0.1235, 0.4074]], "relaxed_in": "r²SCAN+rVV10", "starting_structure": "a measured one from the Crystallography Open Database"}, "ground_state": {"method": "r²SCAN+rVV10", "program": "dft", "energy_above_hull_meV_per_atom": 243, "magnetic_order": "ferromagnetic", "kind_of_order_is_decided_in_this_method": false}, "notes_on_the_results": {"notes": ["By Löwdin's projections, Co's d orbitals hold 7.27 electrons, and dxy + dx²−y² − (dxz + dyz)/2 − dz² is +0.35, with z along the axis of Vzz. These counts move charge from anions to cations, so they compare only between sites with like neighbours, and to about 0.03 electron. A positive imbalance makes Vzz more positive, but uneven p orbitals, which aren't counted, often outweigh it.", "Where the asymmetry is near 1, Vzz's sign and axis say little.", "The remaining notes are on the crystal's structure and ground state.", "Its volume ends 6% smaller than in the measured structure from which it began. The calculation leaves out thermal and zero-point expansion.", "The magnetic order is undecided, since the lowest states are too close to rank with confidence."]}, "run_times": {"this_property": ["r²SCAN+rVV10 single point with electric field gradients (72 atoms, 64 k-points, spin-polarised): 2.3 min on 16 vCPUs (AMD EPYC).", "r²SCAN+rVV10 single point (72 atoms, 64 k-points, spin-polarised): 3.2 min on 16 vCPUs (AMD EPYC).", "Together these used 88 vCPU-minutes."]}}